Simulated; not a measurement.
{"formula": "NaZnSiO3(OH)", "space_group": "P2_12_12_1", "property": "elastic stiffness", "method": {"name": "r²SCAN, from the stresses under strains of about 1% with the atoms relaxed, at 0 K", "program": "dft", "known_error": "In our tests of r²SCAN on semiconductors and insulators without moments, the bulk modulus was typically 6% from the measured one (167 crystals), and the shear modulus 4%, mostly too high (57)."}, "notes": ["The constants are the independent ones, in Voigt's notation, with x along a and y in the plane of a and b.", "The first three moduli are a polycrystal's, as Hill's means of Reuss's and Voigt's bounds, and they give the sound speeds and the Debye temperature. The hydrostatic bulk modulus is a single crystal's, in the limit of zero pressure. The minimum conductivity is Cahill's estimate of what vibrations alone would carry in the same solid fully disordered, at high temperature, and isn't the crystal's.", "An elastically stable crystal can still have unstable vibrations.", "The remaining notes are on the crystal's structure and ground state.", "The gap in r²SCAN is typically 20 to 30% too narrow, by our tests."], "structure": {"cell": {"a": 5.143, "b": 7.648, "c": 9.359}, "sites": [["Na", "4a", 0.0263, 0.2085, 0.3342], ["Zn", "4a", 0.0224, 0.1102, 0.9897], ["H", "4a", 0.0252, 0.2815, 0.6232], ["Si", "4a", 0.0111, 0.4853, 0.8386], ["O", "4a", 0.0815, 0.9625, 0.8263], ["O", "4a", 0.107, 0.1683, 0.5912], ["O", "4a", 0.1321, 0.832, 0.5691], ["O", "4a", 0.1752, 0.5187, 0.3501]], "relaxed_in": "r²SCAN", "starting_structure": "a calculated one from the Materials Project"}, "values": {"bulk_modulus_GPa": 72.8, "shear_modulus_GPa": 33.4, "young_modulus_GPa": 87.0, "poisson_ratio": 0.3, "elastically_stable": true, "elastic_constants_GPa": {"C11": 128, "C12": 42.2, "C13": 46.4, "C22": 120, "C23": 55.4, "C33": 120, "C44": 32.4, "C55": 35.7, "C66": 26.6}, "density_g_per_cm3": 3.27, "hydrostatic_bulk_modulus_GPa": 72.8, "bulk_modulus_bounds_GPa": [72.8, 72.8], "shear_modulus_bounds_GPa": [33.1, 33.8], "universal_anisotropy_index": 0.11, "bulk_over_shear_modulus": 2.18, "young_moduli_along_x_y_z_GPa": [105, 90.3, 87.7], "linear_compressibilities_along_x_y_z_per_TPa": [4.71, 4.66, 4.37], "longitudinal_sound_speed_km_per_s": 5.99, "transverse_sound_speed_km_per_s": 3.2, "mean_sound_speed_km_per_s": 3.57, "debye_temperature_K": 471, "minimum_lattice_thermal_conductivity_W_per_m_K": 1.4}, "ground_state": {"method": "r²SCAN", "program": "dft", "energy_above_hull_meV_per_atom": 0, "magnetic_order": "none"}, "run_times": {"this_property": ["r²SCAN relaxation in a fixed cell for the elastic constants, 5 runs (32 atoms, 48 k-points): from 71 s to 3.0 min (both of those: 5 steps) on 4 vCPUs, summing to 11 min.", "r²SCAN relaxation in a fixed cell for the elastic constants (32 atoms, 48 k-points, 6 steps): 43 s on 16 vCPUs (AMD EPYC).", "r²SCAN relaxation in a fixed cell for the elastic constants (32 atoms, 48 k-points, 4 steps): 4 s on one H100 GPU.", "Together these used 55 vCPU-minutes and 4 s of an H100."]}}